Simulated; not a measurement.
{"what": "the P 2p, Si 2p and O 1s XPS lines at a defect", "defect": "a dangling bond on Si, backed by two Si and one O", "passivant": "P in place of the Si", "place": "0.6 Å into the Si from interface 1, the upper (001) face of Si under SiO₂", "stack": "HfO₂/SiO₂ on Si(001)", "series": ["XPS lines: one dangling bond's passivants (at H102, a dangling bond on Si, backed by two Si and one O) in a stack of HfO₂/SiO₂ on Si(001), by the passivant", "XPS lines: P in place of the Si on the dangling bonds in a stack of HfO₂/SiO₂ on Si(001)", "XPS lines: P in place of the X (X is the site's own atom), at the dangling bond that H102 leaves in a stack of HfO₂/SiO₂ on Si(001), and in stacks of the same bonding, by the channel's share of Ge"], "model": "The clean cell has 289 atoms and is 10.9 × 10.9 Å in the plane. It repeats 16 Å of Si, 6 Å of amorphous SiO₂, 10 Å of amorphous HfO₂ and 6 Å of amorphous SiO₂, with no vacuum. The cell is a periodic stack of 16 Å of Si(001), at its own r²SCAN lattice in the plane, and 10 Å of amorphous HfO₂, of about 9.5 g/cm³, with 6 Å of amorphous SiO₂ between them on each side. The channel's two faces have 24 Si–O and 4 Si–H bonds, and 2 Si–Si between their own atoms. The film has just enough oxygen to close every shell. The learned potentials NEP89 and PET-MAD melted the film and cooled it over about 160 ps, with restraints that kept the faces' chosen bonds, the layers and a small dipole, and kept it from crystallising. It was chosen from several such quenches for a clean gap and a weak field in the channel, in r²SCAN. r²SCAN made and undid 24 defects in it, to let it settle, and relaxed its atoms and its period. A real interface has many local structures, and this is only one model.", "method": "XPS binding energies by ΔSCF in VASP 6.6.1, with plane waves to 420 eV and PAW potentials, in the screened hybrid HSE06, the meta-GGA r²SCAN and the GGA PBEsol, each self-consistent. A binding energy is the total energy with one core electron taken from one atom, less the ground state's, with the atoms held. The valence electrons relax about the hole. The hole is spherical and has no spin, and the other core electrons are frozen, so there are no multiplets, spin–orbit splittings, satellites or widths. The structures were relaxed beforehand in our DFT code's HSE06. The runs have the one k-point (¼, ¼, ¼). The electron leaves the cell, and the hole's periodic images are removed by this study's own solution of Komsa and Pasquarello's model, with the layers' calculated optical permittivities. That leaves a lone hole at its nearest interface, with the thick layer on each side going on for ever, and with any layer of under 8.5 Å between them as it is. No layer has free carriers. The defect has the lowest form that a search found near its site, from starts that were built by rule or proposed by learned potentials. It's named as it was built, and its bonds show what it became. Only a few of the added and near atoms have a hole. Most near ones were picked for a bond to an added atom or for the largest change of their potential in our DFT code, so they aren't typical. Each charge has the spin that a search for lower electronic states found in our DFT code, and keeps it with the hole. Of the charges that stayed at the defect, those given are up to three that HSE06 has lowest as the Fermi level crosses the gap of Si, with the one at its top, and the neutral one of a bare O vacancy. None under −4 was tried, and those over +4 only for some impurities and added protons. The defect's own images are removed by that model too, with static permittivities, and its cell is lined up with the clean stack at the far atoms. The PAW files are H, Hf_sv_GW, O, P_GW and Si_GW. VASP's warning from BRMIX comes once, as a charged cell's run starts from neutral atoms' densities, and is harmless there. Where mixing didn't settle, a run went on by direct minimisation, and any error from FEXCP is that first try's.", "known_errors": "Against measurements, this study's HSE06 values (r²SCAN's at metals) were off on average by 0.32 eV (28.4%) in 55 shifts of atoms at interfaces or defects (with the right sign in 50 of the 51 of 0.3 eV or more), 0.33 eV (12.1%) in 16 shifts between layers (with the right sign in 16 of the 16 of 0.3 eV or more) and 0.42 eV (42% of a typical shift of 1 eV) in 38 lines counted from another element's or from a metal's Fermi level. Our marks are 25% with nine right signs in ten for each of the first two groups, and 0.5 eV for the third. By those, the first misses. Without GeO₂'s values, whose miss led us to change Ge's PAW file, the first group was 0.29 eV (26.6%) off, and the first misses. 49 more measured values have no calculated one. A measured peak's assignment to a bonding is itself often inferred, and some were measured on another shell, as Ga's and Ge's 3d. Of the shifts in the first two groups, Si's 36 were 0.20 eV (10.8%) off; O's 12 were 0.50 eV (32.1%) off. As a test of the frozen core, HSE06's shifts between gas molecules were set against all-electron ΔSCF in PySCF: P 2p was, on average over 2 shifts, 0.44 eV (8%) too large; Si 2p was, on average over 5 shifts, 0.26 eV (12%) too large; O 1s was, on average over 15 shifts, 0.02 eV (1%) off. In r²SCAN, a cell of twice the area moved six shifts in three clean stacks by up to 0.04 eV (4% of a shift of 1 eV), and a 4 × 4 mesh of k-points by up to 0.01. A shift between two layers includes this model's interface dipole. Its error can only be judged from the band offsets, which have the functional's own error too. In our DFT code's HSE06 its barrier for holes from Si into amorphous SiO₂, as a mean over its interfaces, is 0.61 eV (14%) under the median of 4 laboratories' measurements. In our DFT code's HSE06 its barrier for holes from amorphous HfO₂ into amorphous SiO₂, as a mean over its interfaces, is 0.54 eV (53%) under the median of 2 laboratories' measurements. Over this study's defects the size checks average 0.02, 0.03 and 0.07 eV at charges 0, ±1 and ±2 (about 9, 3 and 6% of the initial-state changes), though far-reaching forms have none. At ±3 and ±4, where few have one, the correction for the defect's images averages 0.4 eV (25%). No higher charge has one, so those are the least sure. ", "notes": ["A hole and its periodic images can pull an empty level under the filled ones, and the lowest state then has electrons in that level, which sudden photoemission need not put there. Where that happened or was likely, or the run didn't settle, the value is instead that of the state which direct minimisation reaches from the ground state's orbitals, with no empty bands, of which VASP warns. That is so in PBEsol for O212 in the clean stack and O142 in the clean stack, and in r²SCAN and PBEsol for O247 in the clean stack."], "conventions": "A shift is positive where the binding energy is higher, and counts from a layer's mean line in the clean stack: Si 2p from that of the Si and O 1s from that of the amorphous SiO₂ between interfaces 1 and 2. A mean line is that of the layer's regular inner atoms, with their mean initial state and the mean screening of up to three of them. A shift's initial-state part is that of the core's Kohn–Sham level in the ground state, and its final-state part is the rest, which comes from how the hole is screened. Each binding energy is calculated as a difference from the same line in a gas, and put on an absolute scale by the measured P 2p₃/₂ at 136.87 eV in PH₃ (as given in Perry, J. Am. Chem. Soc., 97, 4899, 1975, on an old scale that is probably about 0.2 eV low), Si 2p at 107.3 eV in SiH₄ (as given in Ozaki, arXiv:1607.05544, 2016) and O 1s at 539.9 eV in H₂O (as given in Huang, J. Chem. Theory Comput., 20, 7990, 2024). A shift uses no measured value. The valence edge of Si is its bulk's, at the layer's middle in the clean stack, in each functional's own bands, and a crystal's includes spin–orbit coupling. Its distance from this cell's last filled level is our DFT code's, with r²SCAN's for PBEsol. A measurement from the Fermi level is higher by that level's height over the edge. An IAO charge is an atom's charge in our DFT code's intrinsic atomic orbitals, in HSE06, without the hole. Atoms keep their numbers in the clean stack. A depth counts from the plane that divides two layers, which an interface's own atoms can lie on either side of. Interface 1 is the upper (001) face of Si under SiO₂. Interface 2 is the first interface of SiO₂ with HfO₂. Interface 3 is the second interface of SiO₂ with HfO₂. Interface 4 is the lower (001) face of Si under SiO₂. Added atoms follow the last. A change is an atom's binding energy with the defect, less its own in the clean stack. Places in Å count from the defect's centre, with z across the layers.", "mean_lines_of_the_clean_stack": [{"line": "Si 2p", "layer": "Si", "inner_atoms": 64, "of_which_a_hole_counts_in_the_mean": 1, "shift_eV": "the zero", "Si 2p binding energy from the valence edge of Si, eV": {"HSE06": 99.13, "r²SCAN": 99.28, "PBEsol": 99.59}, "standard_deviation_of_their_initial_state_shifts_in_PBEsol_eV": 0.07, "slope_of_the_layer's_initial_state_shifts_along_z_in_PBEsol_eV_per_nm": 0.03, "part of the line that is screening by the other layers, in the continuum model, eV": 0.02}, {"line": "Si 2p", "layer": "amorphous SiO₂ between interfaces 1 and 2", "inner_atoms": 9, "of_which_a_hole_counts_in_the_mean": 3, "shift_eV": {"HSE06": 3.74, "r²SCAN": 3.83, "PBEsol": 3.45}, "Si 2p binding energy from the valence edge of Si, eV": {"HSE06": 102.87, "r²SCAN": 103.11, "PBEsol": 103.04}, "standard_deviation_of_their_initial_state_shifts_in_PBEsol_eV": 0.21, "slope_of_the_layer's_initial_state_shifts_along_z_in_PBEsol_eV_per_nm": -0.34, "part of the line that is screening by the other layers, in the continuum model, eV": -0.54}, {"line": "O 1s", "layer": "amorphous SiO₂ between interfaces 1 and 2", "inner_atoms": 14, "of_which_a_hole_counts_in_the_mean": 3, "shift_eV": "the zero", "O 1s binding energy from the valence edge of Si, eV": {"HSE06": 531.96, "r²SCAN": 532.28, "PBEsol": 532.44}, "standard_deviation_of_their_initial_state_shifts_in_PBEsol_eV": 0.16, "slope_of_the_layer's_initial_state_shifts_along_z_in_PBEsol_eV_per_nm": -0.34, "part of the line that is screening by the other layers, in the continuum model, eV": -0.54}, {"line": "O 1s", "layer": "amorphous HfO₂", "inner_atoms": 27, "of_which_a_hole_counts_in_the_mean": 3, "shift_eV": {"HSE06": -1.33, "r²SCAN": -1.4, "PBEsol": -1.32}, "O 1s binding energy from the valence edge of Si, eV": {"HSE06": 530.63, "r²SCAN": 530.88, "PBEsol": 531.12}, "standard_deviation_of_their_initial_state_shifts_in_PBEsol_eV": 0.23, "slope_of_the_layer's_initial_state_shifts_along_z_in_PBEsol_eV_per_nm": 0.02, "part of the line that is screening by the other layers, in the continuum model, eV": 0.01}, {"line": "Si 2p", "layer": "amorphous SiO₂ between interfaces 3 and 4", "inner_atoms": 8, "of_which_a_hole_counts_in_the_mean": 3, "shift_eV": {"HSE06": 3.92, "r²SCAN": 4.01, "PBEsol": 3.61}, "Si 2p binding energy from the valence edge of Si, eV": {"HSE06": 103.06, "r²SCAN": 103.29, "PBEsol": 103.2}, "standard_deviation_of_their_initial_state_shifts_in_PBEsol_eV": 0.54, "slope_of_the_layer's_initial_state_shifts_along_z_in_PBEsol_eV_per_nm": -0.11, "part of the line that is screening by the other layers, in the continuum model, eV": -0.56}, {"line": "O 1s", "layer": "amorphous SiO₂ between interfaces 3 and 4", "inner_atoms": 16, "of_which_a_hole_counts_in_the_mean": 3, "shift_eV": {"HSE06": 0.06, "r²SCAN": 0.05, "PBEsol": 0.03}, "O 1s binding energy from the valence edge of Si, eV": {"HSE06": 532.02, "r²SCAN": 532.33, "PBEsol": 532.47}, "standard_deviation_of_their_initial_state_shifts_in_PBEsol_eV": 0.33, "slope_of_the_layer's_initial_state_shifts_along_z_in_PBEsol_eV_per_nm": -0.11, "part of the line that is screening by the other layers, in the continuum model, eV": -0.53}], "the_same_atoms_in_the_clean_stack": [{"atom": "Si81", "place": "2.0 Å into the Si from interface 1", "bonds_angstrom": {"Si91": 2.312, "Si90": 2.314, "Si73": 2.322, "Si76": 2.335}, "iao_charge": -0.17, "Si 2p shift, eV": {"HSE06": -0.43, "r²SCAN": -0.42, "PBEsol": -0.39}, "parts_of_PBEsol's_shift_eV": {"initial_state": -0.56, "final_state": 0.17}}, {"atom": "O97", "place": "0.1 Å into the Si from interface 1", "bonds_angstrom": {"Si94": 1.648, "Si91": 1.66}, "bond_angles_degrees": [142], "iao_charge": -0.89, "O 1s shift, eV": {"HSE06": -1.02, "r²SCAN": -0.99, "PBEsol": -0.99}, "parts_of_PBEsol's_shift_eV": {"initial_state": 0.06, "final_state": -1.05}}], "with_the_defect": [{"charge": "0", "net_spin_moment_mu_B": 0, "Fermi levels at which our DFT code's HSE06 has it lowest of the charges that stayed at the defect, in eV over the valence edge of Si where that layer comes nearest, in a gap of 1.13 eV": [0.0, 1.13], "place": "0.5 Å into the Si from interface 1", "new_bonds_angstrom": {"Si81–P290": 2.27, "Si88–P290": 2.29, "O97–P290": 1.66}, "atoms_with_a_hole": [{"atom": "P290", "which": "added", "place": "0.5 Å into the Si from interface 1", "bonds_angstrom": {"O97": 1.66, "Si81": 2.274, "Si88": 2.286}, "bond_angles_degrees": [102, 103, 107], "iao_charge": 0.34, "P 2p₃/₂ binding energy from the valence edge of Si, eV": {"HSE06": 129.52, "r²SCAN": 129.71, "PBEsol": 129.88}}, {"atom": "Si81", "which": "bonded to the added P", "place": "2.0 Å into the Si from interface 1", "bonds_angstrom": {"P290": 2.274, "Si73": 2.323, "Si90": 2.334, "Si76": 2.346}, "iao_charge": -0.04, "Si 2p shift, eV": {"HSE06": -0.1, "r²SCAN": -0.1, "PBEsol": -0.11}, "parts_of_PBEsol's_shift_eV": {"initial_state": -0.23, "final_state": 0.12}, "change_eV": {"HSE06": 0.33, "r²SCAN": 0.32, "PBEsol": 0.29}, "parts_of_PBEsol's_change_eV": {"initial_state": 0.33, "final_state": -0.04}}, {"atom": "O97", "which": "bonded to the added P", "place": "0.1 Å into the Si from interface 1", "bonds_angstrom": {"Si94": 1.659, "P290": 1.66}, "bond_angles_degrees": [148], "iao_charge": -0.85, "O 1s shift, eV": {"HSE06": -0.91, "r²SCAN": -0.87, "PBEsol": -0.87}, "parts_of_PBEsol's_shift_eV": {"initial_state": 0.4, "final_state": -1.27}, "change_eV": {"HSE06": 0.11, "r²SCAN": 0.12, "PBEsol": 0.12}, "parts_of_PBEsol's_change_eV": {"initial_state": 0.34, "final_state": -0.22}}], "near_atoms_angstrom": {"P290": [0.0, 0.0, 0.0], "O97": [-1.14, -1.12, 0.44], "Si81": [1.33, -1.16, -1.44], "Si88": [-1.23, 1.47, -1.25], "O129": [-0.93, 0.69, 2.83], "Si94": [-2.26, -2.26, -0.03], "O272": [0.98, -1.24, 2.91], "Si217": [-0.47, -0.72, 3.48], "Si90": [2.48, -2.7, -0.12], "O101": [2.93, -1.9, 1.22], "Si80": [-2.67, 0.2, -2.62], "Si96": [-2.72, 2.56, 0.27], "Si73": [0.04, -2.59, -2.75], "Si76": [2.83, 0.27, -2.54], "Si75": [0.11, 2.9, -2.58], "O107": [-2.06, 2.84, 1.76], "Si175": [-1.18, 2.28, 3.02]}, "PBEsol's initial-state changes of the near atoms' lines, with no hole, eV": {"O97 1s": 0.34, "Si81 2p": 0.33, "Si88 2p": 0.3, "O129 1s": -0.05, "Si94 2p": 0.07, "O272 1s": -0.04, "Si217 2p": -0.05, "Si90 2p": 0.02, "O101 1s": -0.01, "Si80 2p": -0.03, "Si96 2p": 0.01, "Si73 2p": -0.01, "Si76 2p": 0.04, "Si75 2p": 0.04, "O107 1s": -0.01, "Si175 2p": -0.04}}], "agreement_of_the_functionals_on_the_changes": {"margin": 0.1, "all methods": {"on_each_atom's_sign": {"agree": 2, "disagree": 0}, "on_each_pair's_order": {"agree": 1, "disagree": 0}}, "r²SCAN against HSE06": {"on_each_atom's_sign": {"agree": 2, "disagree": 0}, "on_each_pair's_order": {"agree": 1, "disagree": 0}, "mean_difference": 0.0, "mean_absolute_difference_as_percent_of_the_mean_size": 4.5, "mean_absolute_difference_in_changes_between_atoms_as_percent_of_their_mean_size": 9.1}, "PBEsol against HSE06": {"on_each_atom's_sign": {"agree": 2, "disagree": 0}, "on_each_pair's_order": {"agree": 1, "disagree": 0}, "mean_difference": -0.015, "mean_absolute_difference_as_percent_of_the_mean_size": 11.4, "mean_absolute_difference_in_changes_between_atoms_as_percent_of_their_mean_size": 22.7}}, "median minutes for one hole on 32 CPUs, with each functional starting from the last one's orbitals": {"PBEsol": 8.8, "r²SCAN": 9.7, "HSE06": 67.1}, "run_times": ["single points of the ground state in VASP, in PBEsol, then r²SCAN, then HSE06, 2 runs (288 to 289 atoms): 3,806 to 4,822 s each on 32 vCPUs (AMD EPYC).", "single points with a core hole in VASP, in PBEsol, then r²SCAN, then HSE06, 21 runs (288 to 289 atoms): 3,231 to 15,198 s each on 32 vCPUs (AMD EPYC, Intel Xeon).", "single points with a core hole and no empty bands in VASP, from PBEsol's ground state, in PBEsol, 2 runs (289 atoms): 445 to 463 s each on 32 vCPUs (AMD EPYC).", "single points with a core hole and no empty bands in VASP, from PBEsol's ground state, in PBEsol, then r²SCAN (289 atoms): 1,082 s on 32 vCPUs (AMD EPYC)."]}